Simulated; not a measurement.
{"formula": "Cs4CuSb2Cl12", "space_group": "C2/m", "property": "orbital make-up of the electronic states", "method": {"name": "r²SCAN+U+rVV10 (U = 3 eV on Cu), with Löwdin's projections of the states", "program": "our DFT code", "known_error": "In our tests on eleven compounds of Cr to Ni, VASP's U, which acts on other orbitals than our DFT code's, gave the d states 1 to 9 points more of the valence edge, in one made the lowest empty state another band's, and moved the d states' centre up by up to 0.4 eV and the anion's p down by up to 0.6 in the five where those were compared, while another choice of orbitals often changes a share by 10 to 60% of itself."}, "notes": ["Our DFT code projects the states on free atoms' orbitals, made orthogonal by Löwdin's method, and our own script averages over energy, so counts and shares are approximate.", "A shell's centre is the mean energy of the middle 80% of its filled states, over all its element's atoms, and its marks are the means around their 10% and 90% points. Its count includes its share of the bonds, so a formally empty shell has one too.", "Energies are from the valence-band top, and states are counted down to −12 eV, or −17 for Cs 5p, Sb 5s, Sb 5p and Cl 3p. A shell may have gaps between its marks, so its centre is a mean and needn't be a level. Weight in a distant band can pull a mark far out, and the centre too.", "The U lowers the filled states of the shell that it acts on and raises the empty ones, so these figures depend on its size.", "The shares of the highest filled and the lowest empty state are means over any states that are degenerate with them. Those within 0.3 eV can differ, since a flatter band nearby can outweigh that state.", "The rest of the states lies in shells that aren't named, such as most elements' outer s, or in no orbital, as between the atoms. Most metals' empty p shells aren't projected on, so their neighbours' counts and shares take in part of that weight.", "The empty d shell of Cs isn't projected on, so the other atoms' shares take in part of that weight.", "These states are calculated without spin–orbit coupling, which would split Cs 5p and Sb 5p.", "The remaining notes are on the crystal's structure and ground state.", "In our tests on five chlorides and bromides, the gap in r²SCAN with a U was up to 1.5 eV too narrow.", "r²SCAN+U+rVV10 can choose the wrong magnetic order, or give one to a crystal that really has none."], "caution": "The crystal's structure or ground state is in some doubt; see the notes after the results.", "structure": {"cell": {"a": 12.931, "b": 7.276, "c": 12.915, "beta": 111.75}, "sites": [["Cs", "4i", 0.1233, 0, 0.3725], ["Cs", "4i", 0.3742, 0, 0.1229], ["Cu", "2a", 0, 0, 0], ["Sb", "4i", 0.2508, 0, 0.7446], ["Cl", "4i", 0.1269, 0, 0.8692], ["Cl", "4i", 0.3703, 0, 0.6242], ["Cl", "8j", 0.1131, 0.2263, 0.1133], ["Cl", "8j", 0.1302, 0.2423, 0.6273]], "relaxed_in": "r²SCAN+U+rVV10 (U = 3 eV on Cu)", "starting_structure": "a calculated one from the Materials Project"}, "values": {"filled_shells": {"Cs 5p": {"electrons_per_atom": 6.0, "centre_eV": -7.25, "lower_mark_eV": -7.3, "upper_mark_eV": -7.0}, "Cu 3d": {"electrons_per_atom": 9.5, "centre_eV": -3.28, "lower_mark_eV": -4.7, "upper_mark_eV": -1.7}, "Sb 5s": {"electrons_per_atom": 1.9, "centre_eV": -7.69, "lower_mark_eV": -13.3, "upper_mark_eV": -0.5}, "Sb 5p": {"electrons_per_atom": 2.0, "centre_eV": null, "lower_mark_eV": null, "upper_mark_eV": -2.8}, "Cl 3p": {"electrons_per_atom": 5.5, "centre_eV": -2.67, "lower_mark_eV": -4.8, "upper_mark_eV": -1.6}}, "shares_within_0.3_eV_of_the_valence_band_top_percent": {"Cl 3p": 66, "Sb 5s": 19, "Cu 3d": 9, "Sb 5p": 3, "the rest": 2}, "shares_within_0.3_eV_of_the_conduction_band_bottom_percent": {"Cl 3p": 48, "Cu 3d": 37, "Sb 5s": 10, "Sb 5p": 2, "the rest": 3}, "shares_of_the_highest_filled_state_percent": {"Cl 3p": 69, "Sb 5s": 21, "Cu 3d": 7, "Sb 5p": 2, "the rest": 2}, "shares_of_the_lowest_empty_state_percent": {"Cl 3p": 43, "Cu 3d": 42, "Sb 5s": 8, "Sb 5p": 4, "the rest": 3}}, "ground_state": {"method": "r²SCAN+U+rVV10", "program": "our DFT code", "energy_above_hull_meV_per_atom": 0, "magnetic_order": "antiferromagnetic"}, "notes_on_the_results": {"notes": ["Part of Sb 5p lies far down, among the s bands, which pull its lower mark down to −15.1 eV, and can pull its centre too, which comes out at −5.99 eV, so neither is given as a value.", "The highest energy at which Cs 5p holds most of the states is −7.11 eV, and the next band begins 1.55 eV above that.", "The remaining notes are on the crystal's structure and ground state.", "The electrons with a U may settle in several states, and this is the lowest that a search found in this cell."]}, "run_times": {"this_property": ["Our DFT code, r²SCAN+U+rVV10 single point with density of states (38 atoms, 36 k-points, 200-point k-mesh for the density of states, spin-polarised): 7.7 min on 16 vCPUs (Intel Xeon)."]}}